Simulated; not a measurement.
{"formula": "Ba2CaIrO6", "space_group": "Fm-3m", "property": "band gap and magnetic moments under pressure", "method": {"name": "r²SCAN, from cells of slightly less and more volume with the shape and atoms relaxed, at 0 K", "program": "dft", "known_error": "In our tests of r²SCAN on nine mostly stiff crystals without moments, the gap's dE/d ln V was on average 1.0 eV from the measured one and its dE/dP 7 meV per GPa, though a soft crystal's error per GPa can be many times that, and those tests say nothing of a magnet's slopes."}, "notes": ["The slopes leave out spin–orbit coupling, which can change them.", "The remaining notes are on the crystal's structure and ground state.", "The magnetic orders were compared without spin–orbit coupling, which is strong on Ir, and can change which is lowest.", "r²SCAN can choose the wrong magnetic order, or give one to a crystal that really has none."], "caution": "The crystal's structure or ground state is in some doubt; see the notes after the results.", "structure": {"cell": {"a": 8.37}, "sites": [["Ba", "8c", 0.25, 0.25, 0.25], ["Ca", "4a", 0, 0, 0], ["Ir", "4b", 0.5, 0.5, 0.5], ["O", "24e", 0.2698, 0, 0]], "relaxed_in": "r²SCAN", "starting_structure": "a measured one from the Crystallography Open Database"}, "values": {"gap_slope_with_pressure_meV_per_GPa": -9.8, "gap_slope_with_log_volume_eV": 1.2, "least_direct_gap_slope_with_log_volume_eV": 1.1, "log_moment_slope_with_log_volume": 0.15, "hydrostatic_bulk_modulus_GPa": 122}, "ground_state": {"method": "r²SCAN", "program": "dft", "energy_above_hull_meV_per_atom": 0, "band_gap_eV": 0.53, "band_gap_with_spin_orbit_eV": 0.58, "magnetic_order": "antiferromagnetic"}, "notes_on_the_results": {"notes": ["With 2% less and more volume (steps of 0.02 in ln V), and the shape and atoms relaxed, in the same magnetic order, the pressure changes by +2.56 and −2.32 GPa, which is a bulk modulus of 122 GPa.", "The r²SCAN gap changes by −24 meV when squeezed and by +23 meV when stretched, so dE/d ln V is 1.20 eV and dE/dP is −9.8 meV per GPa.", "The least direct gap changes by −22 meV when squeezed and by +21 meV when stretched, so its dE/d ln V is 1.10 eV and its dE/dP is −9.0 meV per GPa.", "The integral of the spin density's size, which is 0.29 μB per atom, changes by −0.31% when squeezed and by +0.29% when stretched, so d ln m/d ln V is 0.15.", "The remaining notes are on the crystal's structure and ground state.", "Without a U, the gap in r²SCAN of a compound with moments on an open d shell can be several times too narrow."]}, "run_times": {"this_property": ["r²SCAN relaxation in a fixed cell, 5 runs (20 atoms, 150 k-points, spin-polarised): from 19 s (1 step) to 74 s (4 steps) on 16 vCPUs (AMD EPYC), summing to 3.4 min.", "r²SCAN single point with band energies, 3 runs (20 atoms, 150 k-points, bands at 17 k-points, spin-polarised): 14 to 31 s each on 16 vCPUs, summing to 62 s.", "Together these used 71 vCPU-minutes."]}}